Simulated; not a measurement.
{"formula": "CaNi4Ga4", "space_group": "P4_2/nmc", "property": "Bader charges", "method": {"name": "r²SCAN, with Bader's analysis of the density", "program": "our DFT code", "known_error": "In our tests on over 100 crystals, our DFT code's and VASP's mean charges of an element differed by 0.01 e in the median, and by about 0.3 e at most, in perchlorates, where our DFT code's match a calculation with all the electrons."}, "notes": ["A Bader charge is not an oxidation state: in a salt it's usually smaller, and in an alloy it also counts how the atoms share the space.", "Our own script averages the atoms' charges, and gives any maximum of the density on a bond between two like atoms of a non-metal or metalloid to those atoms.", "Electrons between the atoms, as in an electride, count as an atom's unless the density has a maximum there."], "structure": {"origin_choice": 2, "cell": {"a": 5.602, "c": 8.396}, "sites": [["Ca", "2a", 0.75, 0.25, 0.75], ["Ni", "8g", 0.25, 0.0273, 0.6568], ["Ga", "8g", 0.25, 0.0304, 0.9447]], "relaxed_in": "r²SCAN", "starting_structure": "a calculated one from the Alexandria database"}, "values": {"mean_charges_e": {"Ca": 1.4, "Ni": -0.41, "Ga": 0.06}, "mean_basin_volumes_Å3": {"Ca": 13.2, "Ni": 14.4, "Ga": 15.3}}, "ground_state": {"method": "r²SCAN", "program": "our DFT code", "energy_above_hull_meV_per_atom": 84, "magnetic_order": "none"}, "run_times": {"this_property": ["Our DFT code, r²SCAN single point with Bader charges (18 atoms, 384 k-points): 30 s on 16 vCPUs (Intel Xeon)."]}}